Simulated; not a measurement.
{"fragment": "SiH3", "formula": "SiH3", "face": "Mo₅Si₃(110)", "about": "Part of a network of reactions for the thermal atomic layer deposition of Mo5Si3 on itself. The slab was cut from the crystal at rev-vdW-DF2's lattice (a = 9.661, c = 4.905 Å), and is 6.8 Å thick, with its lowest 39% of atoms held and Si outermost. In rev-vdW-DF2 it had the lowest surface energy of 18 endings of 3 low-index faces that aren't polar, each in its smallest cell, at chemical potentials midway between those of the film's equilibria with its two neighbouring solids. In rev-vdW-DF2's tests of this slab with Cl, CO and an adatom, a finer k-mesh than the energies' moved an energy of adsorption by up to 0.01 eV (0.7%), a wider cell (where the site was the same) by 0.010 eV (0.5%), and more held layers by 0.11 eV (5.8%), where the percentages are of those energies' mean size.", "method": "Plane-wave PAW DFT. rev-vdW-DF2 made the structures and vibrations, from starts that learned potentials proposed, and r²SCAN+rVV10, optB88-vdW and RPBE are single points on those structures. optB88-vdW is close kin to rev-vdW-DF2, so their agreement shows little, and RPBE has no dispersion, so it binds large fragments too weakly. A star marks what is adsorbed. Each fragment is alone in its cell on a clean face, where a film that grows is crowded and rough. Energies are electronic, with no zero-point energy unless they say so. The slab is Mo30Si24, with its lowest 21 atoms held, in a cell of 1.01 nm² by 22.5 Å, with a dipole correction. Its k-mesh is 2×2 shifted for structures and 3×3 for energies, which are extrapolated from a Gaussian smearing of 0.2 eV. Each energy had a search for lower electronic states. rev-vdW-DF2's also tested for a magnet, and the other methods have spin only where it found one. Free molecules and solids were relaxed in rev-vdW-DF2 too, in cells and meshes of their own, and each method has one cutoff for them and the slab. Atoms count as bonded within 1.22 times the sum of their covalent radii plus 0.1 Å, and hollows of different stacking aren't told apart. Wavenumbers are with the slab held still, so by the reduced mass the stretch of a bond to one of its atoms is too low, by up to about half where that atom is much the lighter.", "search": "The learned potential PET-MAD relaxed 32 starts, which were made by docking it at random sites. It then tried 16 changes to the lowest. Another learned potential relaxed 96 more starts. DFT relaxed 2 of the proposed structures.", "known_errors": ["Against 9 binding energies of H, O and small molecules on Ru, Rh and Ir, derived from measurements, the mean absolute error was 0.33 eV (29% of the mean size) in rev-vdW-DF2, 0.49 (43%) in r²SCAN+rVV10, 0.33 (29%) in optB88-vdW and 0.29 (25%) in RPBE. In rev-vdW-DF2, all of them were too strong. RPBE's error is mostly that of NH₃ and two alkanes, which it binds too weakly or not at all. In rev-vdW-DF2, 7 differences between them of over 0.2 eV (0.61 on average) were 25% off, and 100% had the right sign. So rev-vdW-DF2 missed our pass mark (0.2 eV and 25%, with differences under 50% off and 85% right in sign). Trends between faces are barely tested. No measured case had a halogen, a precursor or a large ligand, or was on Mo or a compound.", "A random 75 early fragments were searched again, about three times as hard and from another seed. In rev-vdW-DF2 that found a state over 0.1 eV lower (3% of a mean formation energy) in 6 of them, by at most 0.8 eV. The larger ones among them had had about 50 to 65 starts on PET-MAD, where later ones have 112."], "formation_energy_eV": {"reaction": "SiH4(g) → SiH3* + 0.5 H2(g)", "rev-vdW-DF2": -1.31, "r²SCAN+rVV10": -1.38, "optB88-vdW": -1.25, "RPBE": -0.81, "range": "0.57 eV, 48% of their mean size (0.13 eV without RPBE)", "signs": "agree"}, "in_rev-vdW-DF2": {"bonded": "Si to 2 Mo; H to 1 Mo", "bonds_to_the_slab_Å": {"Si1–Mo(s)": [2.48, 2.73], "H4–Mo(s)": [1.85]}, "own_bonds_Å": {"Si1–H2": 1.5, "Si1–H3": 1.5, "Si1–H4": 1.63}, "bader_charge_e": -0.2, "bader_charges_e": {"Si1": 1.65, "H2": -0.64, "H3": -0.64, "H4": -0.57}, "work_function_eV": {"clean": 4.92, "with_it": 4.89}, "d_band_centre_of_the_bonded_atoms_when_clean_eV": -0.32, "largest_move_of_a_slab_atom_Å": 0.21, "wavenumbers_cm-1": "75 198 311 331 486 614 675 935 1360 1542 2096 2101", "poses_and_their_eV_above_it_on_the_structures_mesh": [["Si to 2 Mo; H to 1 Mo", 0.0], ["Si to 2 Mo and 1 Si; H to 1 Mo (×2)", 0.43]], "structure_Å": "Si1 0.00 0.00 1.34; H2 0.89 -0.81 2.23; H3 -0.87 0.83 2.23; H4 -1.09 -1.17 1.04; Mo(s) 0.74 0.80 -0.89; Mo(s) -1.14 -1.23 -0.81"}, "run_times": ["a search for a fragment's poses with the learned potential PET-MAD (58 atoms): 89 s on 16 vCPUs (Intel Xeon).", "relaxations with a learned potential, and not DFT (58 atoms): 6 s on one shared H100.", "rev-vdW-DF2 relaxation of a slab, 3 runs (54 to 58 atoms): 20 to 160 s each on 16 vCPUs (AMD EPYC, Intel Xeon).", "rev-vdW-DF2 single point on a slab, with a search for lower electronic states, 3 runs (54 to 58 atoms): 14 to 271 s each on 16 vCPUs (AMD EPYC, Intel Xeon).", "r²SCAN+rVV10 single point on a slab, with a search for lower electronic states, 2 runs (54 to 58 atoms): 105 to 236 s each on 16 vCPUs (Intel Xeon).", "optB88-vdW single point on a slab, with a search for lower electronic states, 2 runs (54 to 58 atoms): 19 to 24 s each on 16 vCPUs (AMD EPYC).", "RPBE single point on a slab, with a search for lower electronic states, 2 runs (54 to 58 atoms): 16 to 72 s each on 16 vCPUs (AMD EPYC, Intel Xeon).", "rev-vdW-DF2 force constants of an adsorbate by finite differences in the DFT code (58 atoms): 335 s on 16 vCPUs (Intel Xeon)."]}